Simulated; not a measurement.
{"formula": "Zn2Ge2As3P", "space_group": "C2", "property": "large polarons", "method": {"name": "r²SCAN, by Fröhlich's model and Feynman's solution of it, from the band masses, the Born charges and the vibrations at Γ", "program": "dft", "known_error": "In our tests on six simple semiconductors and halides, the electrons' coupling lay within 20% of the value that follows from measurements in five (listed by Devreese, arXiv:cond-mat/0004497) and was half of it in CuCl (whose measured phonon we took from memory), and holes, edges of d or f bands and compounds of Pb, Bi or Po weren't tested."}, "notes": ["Spin–orbit coupling is left out. Where an edge is made of the levels of As, other than s levels, it can change that carrier's mass severalfold, and the other values change with the mass.", "Masses are in electron masses, at the polar phonons' energy from each band edge, and α is the Fröhlich coupling. The model leaves out short-range forces, which can trap a carrier whatever its α.", "Here k is in the reciprocal vectors of the cell that is given."], "caution": "Some of these results are doubtful; see the notes after them.", "structure": {"cell": {"a": 12.393, "b": 5.625, "c": 5.605, "beta": 116.63}, "sites": [["Zn", "4c", 0.1208, 0, 0.8612], ["Ge", "4c", 0.1236, 0.4862, 0.3786], ["As", "2a", 0, 0.7392, 0], ["As", "4c", 0.2499, 0.2404, 0.2488], ["P", "2b", 0, 0.2484, 0.5]], "relaxed_in": "r²SCAN", "starting_structure": "a calculated one from the Open Quantum Materials Database"}, "values": {"electron_frohlich_coupling": 0.045, "electron_polaron_binding_meV": 1.6, "electron_polaron_mass_m_e": 0.068, "hole_frohlich_coupling": 0.091, "hole_polaron_binding_meV": 3.3, "hole_polaron_mass_m_e": 0.28, "mean_longitudinal_polar_phonon_meV": 36}, "ground_state": {"method": "r²SCAN", "program": "dft", "energy_above_hull_meV_per_atom": 3, "magnetic_order": "none"}, "notes_on_the_results": {"notes": ["ε∞ is 12.58 and ε₀ is 14.2, and 1/ε∞ − 1/ε₀, as a mean over directions, is 0.00901. The longitudinal polar modes that screen most lie between 29 and 45 meV.", "Electrons, at Γ: the conductivity mass is 0.068, and α uses ⟨√m⟩² = 0.065. Summed over the polar modes, α is 0.05, and with a mean phonon of 36 meV the length √(ħ/2mω) is 40.5 Å. The polaron is bound by 1.6 meV, and its mass is 0.068. Another valley at the zone-boundary point k = (0.5, 0.5, −0.5), 0.11 eV further from the gap, is left out.", "Holes, at Γ: the conductivity mass is 0.28, and α uses ⟨√m⟩² = 0.26. Summed over the polar modes, α is 0.09, and with a mean phonon of 36 meV the length √(ħ/2mω) is 20.2 Å. The polaron is bound by 3.3 meV, and its mass is 0.28. By direction and band, the masses run from about 0.059 to 0.58 or more, so one mass stands for them only roughly.", "Each band within 0.12 eV of an edge is calculated out to 0.4 Å⁻¹ from it, and interpolated smoothly between the calculated directions. The conductivity mass is from the carriers' mean squared speed in those bands, by Boltzmann's weights. Their kT is set to two fifths of the phonons' energy, so that a parabolic band's current would be carried at that energy.", "For the coupling and the range of masses, a band is taken as a parabola in each direction, which understates α and the polaron's mass where it flattens further out. Where it doesn't reach the phonons' energy, the parabola is fitted where it comes nearest to that, and is rough. In the coupling, a split-off band counts by its Boltzmann factor at 300 K, or is left out if it's over 0.04 eV away and flat in some direction. A polaron's mass is the conductivity mass times the factor that Feynman's whole solution gives for the ellipsoid that best fits its band.", "With so narrow a calculated gap, ε∞ and a light band's mass can be far off, and the polarons' values with them.", "The remaining notes are on the crystal's structure and ground state.", "At its size, the gap in r²SCAN is typically 20 to 40% too narrow, by our tests, and can be under half the real one."]}, "run_times": {"this_property": ["r²SCAN DFPT Γ-point phonons, permittivity and Born charges with their ground state (8 atoms, 128 k-points, 432-point k-mesh for the density and further k-points of its own for the field's response): 2.5 min on 16 vCPUs (AMD EPYC).", "r²SCAN single point with band energies, 4 runs (8 atoms, 128 k-points): from 11 s (bands at 25 k-points) to 20 s (bands at 105 k-points) on 4 vCPUs (AMD EPYC), summing to 60 s.", "Together these used 43 vCPU-minutes."]}}